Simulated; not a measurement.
{"formula": "RbLiSm2S4", "space_group": "Cmcm", "property": "refractive index and optical absorption", "method": {"name": "r²SCAN+rVV10 by independent particles, moved to HSE06's gap, without excitons, local fields, phonons or spin–orbit coupling", "program": "our DFT code", "known_error": "We have no test with 4f electrons held in the core, and in our tests on 54 other crystals with direct gaps over 1.2 eV, it missed the refractive index measured below the gap by 3% on average."}, "notes": ["The 4f electrons of Sm are held in the core, so every transition from or to them is missing, and the real crystal can absorb light below these onsets.", "The onsets share the error of HSE06's gap. In our tests on six semiconductors with 4f electrons in the core, HSE06's gap was narrower than the measured one, mostly an edge of absorption, by 0.35 eV on average and by up to 0.6.", "Coordinates of k are in the reciprocal axes of the conventional cell.", "The remaining notes are on the crystal's structure and ground state.", "Sm is calculated as trivalent, with its 4f electrons held in the core, so their moment and levels are left out. Its PAW file is pslibrary's, regenerated with an added f projector that was set by agreement with VASP.", "Sm's empty 4f level may really lie below the conduction band, and narrow the gap.", "The gap in r²SCAN+rVV10 is usually too narrow, unless a real 4f level lies inside it."], "values": {"refractive_index_at_long_wavelengths": 2.25, "electronic_permittivity": 5.05, "refractive_index_at_589_nm": 2.37, "refractive_index_at_589_nm_by_polarisation": {"along a": 2.41, "along b": 2.34, "along c": 2.37}, "birefringence_at_long_wavelengths": 0.051, "birefringence_at_589_nm": 0.069, "abbe_number": null, "onset_of_direct_absorption_at_1_per_μm_eV": 3.1, "onset_above_band_gap_eV": 0.43, "onset_of_direct_absorption_at_10_per_μm_eV": 3.54, "direct_absorption_at_589_nm_per_μm": 0, "efficiency_of_an_ideal_solar_cell_0.5_μm_thick_by_direct_absorption_percent": 3.4}, "structure": {"cell": {"a": 4.099, "b": 13.72, "c": 14.114}, "sites": [["Rb", "4c", 0, 0.1065, 0.25], ["Li", "4c", 0, 0.8313, 0.25], ["Sm", "8f", 0, 0.366, 0.0603], ["S", "4a", 0, 0, 0], ["S", "4c", 0, 0.4201, 0.25], ["S", "8f", 0, 0.2612, 0.6082]], "relaxed_in": "r²SCAN+rVV10", "starting_structure": "a calculated one from the Alexandria database"}, "ground_state": {"method": "r²SCAN+rVV10", "program": "our DFT code", "energy_above_hull_meV_per_atom": 0, "magnetic_order_without_4f_moments": "none"}, "notes_on_the_results": {"notes": ["Every transition is moved up by 0.57 eV, which makes the least direct gap 2.72 eV, as in HSE06. The band gap in HSE06 is 2.67 eV, and without phonons nothing is absorbed between the two.", "The transition across r²SCAN+rVV10's least direct gap, at a point near k = (0, 1, 0.33), is forbidden or nearly so: its Kane energy 2|p|²/m is under 0.01 eV. The first transition at that point whose mean Kane energy is 1 eV or more lies 0.69 eV higher.", "Direct absorption that is under 1 per μm, but can still matter in a thick piece, begins at the least direct gap of 2.72 eV.", "Some polarisation reaches 1 per μm at 3.08 eV, and at 3.33 eV all of them do, a spread of 0.25 eV. By axis, it is first reached at 3.08 eV along a, 3.28 eV along b and 3.33 eV along c.", "Up to 10 eV, the mean ε₂, smoothed by 0.1 eV, has peaks of 6.7 at 4.7 eV and 6.6 at 7.0 eV.", "The mean index rises by 0.1084 from 656 to 486 nm, for an Abbe number of 12.7, which doesn't count, since the crystal absorbs at or near those wavelengths.", "Sunlight (AM1.5G) offers 4.3 mA/cm² above the band gap of 2.67 eV, of which a film 500 nm thick on a mirror, with no reflection at its front, absorbs 1.6 by direct transitions. With only the radiative loss of a perfect absorber with that gap, a film's efficiency would be 3.4%."]}, "run_times": {"this_property": ["Our DFT code, HSE06 single point with band energies (16 atoms, 24 k-points, bands at 5 k-points): 2.9 min on 16 vCPUs (Intel Xeon).", "Our DFT code, r²SCAN+rVV10 single point with independent-particle optics (16 atoms, 48 k-points, 24-point k-mesh for the optics, 151 bands, k·p interpolation between the k-points): 2.4 min on 4 vCPUs (Intel Xeon).", "Our DFT code, r²SCAN+rVV10 single point with independent-particle optics (16 atoms, 48 k-points, 1 k-point for the optics, 48 empty bands): 57 s on 4 vCPUs (Intel Xeon).", "Together these used 60 vCPU-minutes."]}}